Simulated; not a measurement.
{"formula": "K2SeS5", "space_group": "P1", "property": "spin–orbit splittings at the band edges", "method": {"name": "r²SCAN with spin–orbit coupling", "program": "dft", "known_error": "In our tests on 11 semiconductors with no atom heavier than tellurium, r²SCAN's split-off energies were typically 5% under the measured ones (in Carrier and Wei, arXiv:cond-mat/0403409), while its gaps are usually too narrow, and its spin splittings have had only one test against measurement (Sakano et al., arXiv:1205.3005)."}, "notes": ["The bands, and so the gap, were made self-consistent with spin–orbit coupling, with no atom moved.", "Coordinates of k are in the reciprocal axes of the conventional cell.", "The remaining notes are on the crystal's structure and ground state.", "The gap in r²SCAN+rVV10 is typically 20 to 30% too narrow, by our tests."], "structure": {"cell": {"a": 6.483, "b": 6.524, "c": 6.843, "alpha": 64.25, "beta": 69.31, "gamma": 87.05}, "sites": [["K", "1a", 0, 0, 0], ["K", "1a", 0.4369, 0.4611, 0.0614], ["Se", "1a", 0.7345, 0.0424, 0.6151], ["S", "1a", 0.2574, 0.9662, 0.5039], ["S", "1a", 0.513, 0.0153, 0.9455], ["S", "1a", 0.5498, 0.8472, 0.4995], ["S", "1a", 0.7318, 0.4205, 0.3788], ["S", "1a", 0.9349, 0.4856, 0.05]], "relaxed_in": "r²SCAN+rVV10", "starting_structure": "a calculated one from the Alexandria database"}, "values": {"r²SCAN_gap_without_the_coupling_eV": 1.47, "r²SCAN_gap_with_the_coupling_eV": 1.44, "valence_top_at": "zone-boundary point k = (0, 0, 0.5)", "conduction_bottom_at": "near k = (0.15, 0.22, 0.25)", "valence_spin_splitting_meV": 0, "valence_spin_splitting_coefficient_α_eV_Å": 0.06, "conduction_spin_splitting_meV": 71}, "ground_state": {"method": "r²SCAN+rVV10", "program": "dft", "energy_above_hull_meV_per_atom": 103, "magnetic_order": "none"}, "notes_on_the_results": {"notes": ["Without the coupling, neither edge is a threefold level that lies clear of the other bands, so no split-off energy is given.", "Spins at the valence edge: the band's two branches lie within 1 meV of each other. Near the zone-boundary point k = (0, 0, 0.5) they part by 2αk, with a linear coefficient α of 0.06 eV Å roughly along [1 −2 3] and next to nothing across it. The spins keep mostly to one axis, roughly along [2 0 1]. Their component along it makes up 92% of their squared length, with each direction of k weighted by its splitting squared. Rashba's pattern makes up 19% of the spins' squared length, with the same weights.", "Spins at the conduction edge: the band's two branches lie 71 meV apart, with their spins roughly along [2 0 −3]. The edge is a valley away from the k-points at which time reversal makes them meet, so it has no linear coefficient. Of such points the band comes nearest to the edge at Γ, 104 meV higher, near which its branches part by 2αk, with α of 0.28 eV Å roughly along [1 3 0], 0.06 roughly along [3 1 −3], and next to nothing at right angles to both."]}, "run_times": {"this_property": ["r²SCAN single point (8 atoms, 48 k-points): 12 s on 4 vCPUs (Intel Xeon).", "r²SCAN single point (8 atoms, 180 k-points): 12 s on 16 vCPUs (Intel Xeon).", "r²SCAN single point with band energies (8 atoms, 48 k-points, bands at 156 k-points): 8 s on 16 vCPUs (Intel Xeon).", "r²SCAN single point with band energies, 2 runs (8 atoms, 48 k-points): 13 s (bands at 31 k-points) and 16 s (bands at 30 k-points) on 4 vCPUs (Intel Xeon).", "r²SCAN+SOC single point with band energies (8 atoms, 48 k-points, with a search for the band edges over many further k-points): 31 s on 16 vCPUs (Intel Xeon).", "Together these used 16 vCPU-minutes."]}}